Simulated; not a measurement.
{"formula": "Cs3SbSeS3", "space_group": "R3c", "property": "relaxed structure and formation energy", "method": {"name": "r²SCAN+rVV10", "program": "dft"}, "notes": ["The values with spin–orbit coupling rest on a further run, with no atom moved. All the others leave it out.", "The hull is built from a list of measured and predicted phases of these elements, in the same method. Most of those were relaxed by a learned potential and then loosely by DFT, which in a few left the potential's cell as it was.", "The formation energy is relative to bcc Cs, rhombohedral Sb, trigonal Se and orthorhombic S₈.", "Our list of phases has no other structure of this formula, so none was compared.", "The gap in r²SCAN+rVV10 is typically 20 to 30% too narrow, by our tests."], "values": {"formation_energy_eV_per_atom": -1.095, "energy_above_hull_meV_per_atom": 28, "cohesive_energy_eV_per_atom": 3.23, "band_gap_eV": 2.49, "gap_is_direct": true, "least_direct_gap_eV": 2.49, "density_g_per_cm3": 3.95, "volume_Å3_per_atom": 36.6, "magnetic_order": "none", "formation_energy_with_spin_orbit_eV_per_atom": -1.093, "band_gap_with_spin_orbit_eV": 2.43, "least_direct_gap_with_spin_orbit_eV": 2.43, "dimensions_of_bonding": 3, "is_polar": true, "nearest_neighbours_Å": {"Sb–S": 2.36, "Sb–Se": 2.48, "Cs–S": 3.46}, "neighbours": {"Cs": "5 S at 3.46 to 3.82 Å and 2 Se at 3.61 and 4.20 Å", "Sb": "3 S at 2.36 Å and 1 Se at 2.48 Å [SbS₃Se tetrahedron]", "Se": "1 Sb at 2.48 Å and 6 Cs (3 at 3.61 and 3 at 4.20 Å)", "S": "1 Sb at 2.36 Å and 5 Cs at 3.46 to 3.82 Å"}, "lowest_mixture_of_other_formulas": [{"formula": "Cs3SbS4", "space_group": "Pnma", "share_of_atoms": 0.75, "formation_energy_eV_per_atom": -1.135, "structure_is_from": "the Materials Project"}, {"formula": "Cs3SbSe4", "space_group": "Pnma", "share_of_atoms": 0.25, "formation_energy_eV_per_atom": -1.086, "structure_is_from": "the Materials Project"}], "energy_above_that_mixture_meV_per_atom": 28}, "structure": {"cell": {"a": 12.366, "c": 13.266}, "sites": [["Cs", "18b", -0.0033, 0.4399, 0], ["Sb", "6a", 0, 0, -0.0066], ["Se", "6a", 0, 0, 0.1803], ["S", "18b", 0.1973, 0.4624, 0.6019]], "relaxed_in": "r²SCAN+rVV10", "before_relaxation": {"source": "a calculated one, made by putting other elements into a structure from the Materials Project or the Crystallography Open Database and relaxing it with the learned potential PET-OMat", "space_group": "R3c", "cell": {"a": 12.458, "c": 14.327}, "sites": [["Cs", "18b", 0.0106, 0.4474, 0], ["Sb", "6a", 0, 0, 0.0086], ["Se", "6a", 0, 0, 0.1843], ["S", "18b", 0.1981, 0.463, 0.6192]]}}, "notes_on_the_results": {"notes": ["DFT reaches this structure both by itself and after a learned potential has taken the relaxation's first steps. No distortion of lower symmetry was looked for, except any that an order of spins or orbitals brings, so the crystal may be unstable against one.", "No moments survive from a start with parallel spins.", "The band gap is direct, at Γ. The valence bands are as high at the zone-boundary point k = (0.5, 0.5, 0), to within 0.01 eV. Here k is in the reciprocal axes of the conventional cell."], "on_the_method": {"known_error": "On compounds with a large volume per atom in our tests, it missed measured formation enthalpies by 0.06 eV per atom and volumes by 1.7% on average. Its competing phases and elements may have used any of our builds. Put on one zero, their energies agreed within 0.13 meV per atom in nine of ten, but about one magnetic run in fifty ended in another state."}}, "run_times": {"relaxation_and_ground_state": ["The learned potential PET-MAD, first guess at the structure, which DFT may not use (16 atoms): 12 s on 4 vCPUs (Intel Xeon).", "r²SCAN+rVV10 single point, 3 runs (16 atoms, 3×3×3 k-mesh): from 15 s to 36 s (spin-polarised) on 4 vCPUs (Intel Xeon), summing to 85 s.", "r²SCAN+rVV10 relaxation, 4 runs (16 atoms): from 6 s (3×3×3 k-mesh, 2 steps) to 28 s (3×3×3 k-mesh, 6 steps) on 16 vCPUs, summing to 67 s.", "r²SCAN+rVV10 single point with band energies, 2 runs (16 atoms, 3×3×3 k-mesh): 16 s (bands at 38 k-points) and 18 s (bands at 14 k-points) on 16 vCPUs (Intel Xeon).", "r²SCAN+rVV10+SOC single point with band energies (16 atoms, 3×3×3 k-mesh, bands at 11 k-points): 41 s on 16 vCPUs (Intel Xeon).", "Together these used 44 vCPU-minutes."]}}